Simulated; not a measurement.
{"material": "amorphous Si₉₅Mg₅ oxynitride with 13% N", "nominal_atomic_percent": {"Mg": 1.77, "N": 8.41, "O": 56.27, "Si": 33.56}, "how_its_cells_were_made": "The learned potential PET-MAD-S 1.6 cooled 6 melts of about 99 atoms (starting temperature 4000 to 4500 K) at 89 to 99 K/ps, with its pressure corrected to DFT's, to 45% of their starting temperature, and then to 300 K in a few ps. VASP, in r²SCAN+rVV10 without spin, then relaxed each glass's atoms and volume at 0 K. Springs kept the hot anions from pairing. So fast a quench leaves more disorder than a real glass has, and the composition may really crystallise or unmix.", "cell": "Number 2 of 6. One cell's values scatter about the glass's.", "atoms_in_the_cell": {"Mg": 2, "N": 8, "O": 56, "Si": 33}, "structure": {"method": "A learned potential's quench, last relaxed in r²SCAN+rVV10 by our DFT code.", "cubic_cell_side_angstrom": 10.807, "positions_angstrom": {"Mg": [[0.87, 4.09, 9.41], [3.95, 9.65, 7.56]], "N": [[3.12, 0.94, 2.79], [0.84, 6.92, 2.58], [0.57, 4.86, 0.61], [1.3, 7.78, 0.07], [5.46, 10.52, 9.35], [6.62, 2.34, 9.71], [4.97, 10.74, 4.0], [2.37, 0.09, 8.03]], "O": [[3.22, 6.2, 1.39], [3.0, 8.04, 6.21], [7.9, 1.67, 1.21], [1.0, 2.3, 1.68], [4.73, 5.93, 5.78], [3.76, 1.59, 9.97], [2.92, 3.74, 0.48], [8.77, 4.48, 5.97], [9.25, 0.13, 4.87], [7.67, 6.45, 9.99], [5.94, 6.91, 8.21], [1.04, 1.85, 9.83], [9.96, 2.78, 4.46], [10.59, 4.85, 8.06], [8.66, 6.74, 7.48], [9.41, 2.3, 9.22], [4.74, 5.6, 10.18], [2.29, 5.64, 9.6], [5.02, 8.2, 4.45], [0.61, 7.04, 5.39], [5.36, 5.08, 3.58], [1.2, 10.42, 1.37], [6.11, 3.54, 1.48], [5.12, 10.35, 1.32], [3.6, 3.9, 6.06], [9.86, 5.57, 3.96], [1.13, 7.48, 8.01], [9.65, 8.33, 3.94], [3.12, 9.01, 2.25], [4.76, 2.83, 4.15], [2.43, 2.77, 8.01], [7.67, 8.73, 8.66], [7.96, 0.33, 8.55], [8.76, 10.25, 2.42], [9.5, 6.69, 0.88], [7.81, 4.0, 3.5], [2.02, 4.45, 2.89], [4.87, 1.98, 7.66], [0.6, 0.73, 3.68], [8.3, 4.16, 0.26], [3.13, 9.66, 10.58], [7.83, 4.46, 8.12], [6.2, 3.96, 5.86], [7.77, 2.2, 7.03], [7.16, 5.91, 1.8], [3.24, 1.36, 5.66], [3.0, 6.61, 4.06], [9.87, 0.39, 0.19], [7.56, 10.04, 0.12], [0.78, 9.46, 6.34], [5.38, 8.18, 10.55], [7.3, 9.34, 4.5], [0.36, 1.23, 6.28], [3.53, 7.71, 8.9], [5.52, 9.76, 6.53], [10.59, 10.77, 8.49]], "Si": [[8.75, 9.7, 3.94], [9.17, 4.18, 4.33], [4.94, 7.05, 9.47], [3.32, 5.24, 0.07], [9.19, 5.22, 7.53], [8.19, 5.78, 0.55], [10.61, 7.03, 3.96], [7.43, 3.72, 6.73], [10.4, 1.05, 9.65], [7.15, 10.05, 9.36], [7.94, 1.92, 8.63], [3.53, 2.5, 6.8], [2.43, 1.44, 9.02], [6.55, 4.63, 2.62], [1.54, 3.79, 1.46], [1.49, 0.9, 2.36], [2.33, 6.05, 2.76], [10.43, 1.25, 4.84], [7.51, 7.17, 8.56], [2.09, 9.13, 0.93], [8.5, 0.18, 1.03], [4.84, 4.37, 5.03], [5.76, 9.57, 4.98], [5.19, 1.47, 9.19], [0.87, 10.8, 7.25], [4.75, 9.7, 10.7], [7.22, 2.94, 0.45], [0.3, 6.5, 0.98], [4.02, 7.18, 5.15], [4.04, 1.4, 4.21], [4.1, 10.33, 2.59], [1.37, 7.97, 6.46], [1.99, 7.25, 9.35]]}}, "density": {"method": "The volume that VASP's r²SCAN+rVV10 gave after the learned potential's quench.", "known_error": "It was 4% from the measured density (root mean square) in 45 oxide glasses and dense films.", "g_per_cm3": 2.61}, "thermal_conductivity": {"method": "Calculated by the harmonic theory of Allen and Feldman, in r²SCAN+rVV10 without spin, by our plane-wave PAW DFT code. That relaxed the cell's atoms again at its volume, to 0.003 eV/Å, and found its force constants by perturbation theory, at 500 eV and Γ. They were interpolated to 4×4×4 wavevectors, with the long-ranged forces of the Born charges. A mode's diffusivity sums its couplings to the others by the heat flux, and we gave that sum's delta function a Gaussian's standard deviation of 1.6 meV, which is four spacings of the lower half of the modes. The modes have Bose–Einstein statistics, and the structure is frozen at every temperature. Anharmonicity, the long free paths of sound waves, any electrons' heat and a film's interfaces are left out.", "known_error": "It usually reads low, and it failed its check on films. For about 55 bulk oxide glasses at room temperature, it gave a median 0.8 of the measured value, and 0.65 to 1.1 for eight in ten. About a quarter of those were measured as diffusivities, which we multiplied by our own heat capacities. For 19 oxide and nitride films the median was 0.8 too, but that range was 0.5 to 1.6, and it predicted the changes between one laboratory's films no better than assuming none. In–Zn and In–Ga–Zn oxides read 0.45 to 0.75, and no oxide of Hf or Zr could be checked. Other temperatures are nearly unchecked, and the cold values can be much lower still, as Si₃N₄'s was at 100 K.", "at_300_k_w_per_m_k": 1.0, "along_x_y_and_z_at_300_k_w_per_m_k": [0.98, 1.07, 0.957], "by_temperature_w_per_m_k": {"100 K": 0.465, "150 K": 0.669, "200 K": 0.814, "250 K": 0.92, "300 K": 1.0, "400 K": 1.11, "500 K": 1.18, "600 K": 1.22}}, "dielectric_response": {"method": "Perturbation theory in r²SCAN+rVV10 by our DFT code, on a shifted 2×2×2 mesh, with the ions' part from the harmonic modes at Γ. One soft mode can dominate that part in a cell.", "known_error": "These weren't themselves checked against measurements. In 356 oxide cells both constants were a median 2% above those of a method in VASP, whose static constant erred by about 25% against measured oxides. That one was 1.6 to 1.8 times too high for five of nine films with much La or Zr, and only 0.4 to 0.6 of the four highest measured constants, those of Nb₂O₅, SrTa₂O₆, LaLuO₃ and a bismuth borate.", "electronic_dielectric_constant": 2.53, "static_dielectric_constant": 5.31, "mean_born_charges_e": {"Mg": 2.12, "N": -2.0, "O": -1.69, "Si": 3.22}}, "run_times": ["r²SCAN+rVV10 relaxation, perturbation theory with a field and Allen–Feldman sums in our DFT code (99 atoms): 341 s on 16 vCPUs (AMD EPYC)."]}